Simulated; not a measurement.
{"formula": "Ba3P3O10Br", "space_group": "P2_12_12_1", "property": "effective masses", "method": {"name": "r²SCAN without spin–orbit coupling or phonons, as the bare bands' conductivity masses, averaged over each edge's carriers at 300 K", "program": "The DFT code and BoltzTraP2 26.3.1", "known_error": "We have no test on bands as narrow as its holes', whose masses depend strongly on the functional, and whose real carriers often hop as small polarons, while in our tests the electrons' masses of 12 semiconductors were 8% off HSE06's."}, "notes": ["A carrier's mass is the harmonic mean over directions.", "The distance to the next band is the least at one k-point, among the states within 0.1 eV of the edge.", "A density-of-states mass gives the effective density of states at 300 K, and can lie under the conductivity mass where a band isn't parabolic.", "Coordinates of k are in the reciprocal axes of the conventional cell.", "The remaining notes are on the crystal's structure and ground state.", "The gap in r²SCAN is typically 20 to 30% too narrow, by our tests."], "caution": "Some of these results are doubtful; see the notes after them.", "structure": {"cell": {"a": 7.25, "b": 11.336, "c": 13.963}, "sites": [["Ba", "4a", 0.1211, 0.0053, 0.181], ["Ba", "4a", 0.1174, 0.739, 0.9109], ["Ba", "4a", 0.1415, 0.2573, 0.8858], ["P", "4a", 0.0825, 0.5074, 0.7477], ["P", "4a", 0.1137, 0.9743, 0.4769], ["P", "4a", 0.1814, 0.5153, 0.5371], ["O", "4a", 0.0243, 0.8931, 0.7648], ["O", "4a", 0.0433, 0.1126, 0.7334], ["O", "4a", 0.0745, 0.6113, 0.4879], ["O", "4a", 0.1106, 0.4652, 0.0093], ["O", "4a", 0.1254, 0.3909, 0.5154], ["O", "4a", 0.1585, 0.9512, 0.3734], ["O", "4a", 0.1747, 0.8744, 0.5429], ["O", "4a", 0.1675, 0.0952, 0.5148], ["O", "4a", 0.1854, 0.5415, 0.6478], ["O", "4a", 0.2377, 0.4989, 0.8196], ["Br", "4a", 0.0354, 0.7275, 0.1943]], "relaxed_in": "r²SCAN", "starting_structure": "a measured one from the Crystallography Open Database"}, "values": {"electron_mass_mₑ": 0.5, "electron_masses_by_direction_mₑ": {"along a": 0.48, "along c": 0.49, "along b": 0.53}, "electron_density_of_states_mass_mₑ": 0.49, "effective_density_of_conduction_states_at_300_K_per_cm3": 8.7e+18, "conduction_bottom_at": "Γ", "distance_to_the_next_conduction_band_eV": 0.41, "hole_mass_mₑ": 19, "hole_masses_by_direction_mₑ": {"along c": 9.8, "along a": 28, "along b": 47}, "hole_density_of_states_mass_mₑ": 13, "effective_density_of_valence_states_at_300_K_per_cm3": 1.2e+21, "valence_top_at": "zone-boundary point k = (0.5, 0, 0)", "distance_to_the_next_valence_band_eV": 0.0}, "ground_state": {"method": "r²SCAN", "program": "dft", "energy_above_hull_meV_per_atom": 0, "magnetic_order": "none"}, "notes_on_the_results": {"notes": ["Two bands meet at the valence top, to within 5 meV.", "HSE06 puts the valence top at Γ, so the holes' masses may differ from these."]}, "run_times": {"this_property": ["r²SCAN single point with band energies, 7 runs (68 atoms, 8 k-points): from 21 s (bands at 1 k-point) to 10 min (bands at 320 k-points) on 16 vCPUs, summing to 26 min.", "BoltzTraP2, band interpolation and Boltzmann transport (68 atoms, 20 bands, 214 irreducible k-points): 13 s on 4 vCPUs (AMD EPYC).", "Together these used 6.8 vCPU-hours."]}}